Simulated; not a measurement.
{"formula": "Mg6AgAl2", "space_group": "P-62m", "property": "plasma frequency and Fermi velocity", "method": {"name": "r²SCAN", "program": "The DFT code and BoltzTraP2 26.3.1", "known_error": "In our tests on 28 metals, its plasma frequencies missed the measured ones by 13% in the median and were mostly too high, most of all in the magnets Fe and FeSn, at 1.7 and 2.6 times the measured."}, "notes": ["BoltzTraP2 interpolated the bands from 1624 irreducible k-points. The sums over the Fermi surface are at 300 K, without spin–orbit coupling. The plasma frequency is Drude's, unscreened. All electrons are taken to have one mean free path λ, which isn't calculated. Correlations that make electrons heavier are left out."], "values": {"plasma_frequency_eV": 5.67, "rms_fermi_velocity_1e5_m_per_s": 8.19, "resistivity_times_mean_free_path_1e-16_ohm_m2": 13.3, "lowest_plasma_frequency_eV": 5.18, "highest_plasma_frequency_eV": 6.55, "resistivity_times_mean_free_path_along_best_axis_1e-16_ohm_m2": 11.0, "resistivity_times_mean_free_path_along_worst_axis_1e-16_ohm_m2": 14.9}, "structure": {"cell": {"a": 8.04, "c": 3.224}, "sites": [["Mg", "3f", 0.3737, 0, 0], ["Mg", "3g", 0.7168, 0, 0.5], ["Ag", "1a", 0, 0, 0], ["Al", "2d", "1/3", "2/3", 0.5]], "relaxed_in": "r²SCAN", "starting_structure": "a calculated one from the Alexandria database"}, "ground_state": {"method": "r²SCAN", "program": "dft", "energy_above_hull_meV_per_atom": 24, "magnetic_order": "none"}, "notes_on_the_results": {"notes": ["The plasma frequency is 5.18 eV in the ab plane and 6.55 along c, with a root mean square of 5.67. On their own k-mesh, these sums have 0.37 states per eV and atom at the Fermi level.", "The resistivity times λ is 14.9 × 10⁻¹⁶ Ω m² in the ab plane and 11.0 along c, with a harmonic mean of 13.3."]}, "run_times": {"this_property": ["r²SCAN single point with band energies, 2 runs (9 atoms, 300 k-points): 16 s (bands at 110 k-points) and 17 s (bands at 56 k-points) on 4 vCPUs (AMD EPYC).", "r²SCAN single point with band energies, 7 runs (9 atoms, 300 k-points): from 11 s (bands at 285 k-points) to 33 s (bands at 1,624 k-points) on 16 vCPUs (AMD EPYC), summing to 1.9 min.", "BoltzTraP2, band interpolation and Boltzmann transport, 5 runs (9 atoms, 7 bands): from 14 s (110 irreducible k-points) to 31 s (1,624 irreducible k-points) on 4 vCPUs, summing to 89 s.", "Together these used 38 vCPU-minutes."]}}